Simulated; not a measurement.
{"formula": "Rb2TeBr6", "space_group": "I4/m", "property": "infrared spectrum", "method": {"name": "r²SCAN+rVV10, from the harmonic vibrations at Γ and the Born charges, with the response to a field in r²SCAN", "program": "dft", "known_error": "In our tests of r²SCAN on 200 measured infrared and Raman lines of 41 crystals, half of the frequencies were within 1.6% and nine in ten within 7%, soft ones worst, but no intensity was compared with a measurement."}, "notes": ["By symmetry, the optical modes are 3Ag + 3Bg + 3Eg, seen in Raman spectra alone; 3Au + 4Eu, seen in infrared spectra alone; and Bu, seen in neither.", "Only a few kinds of bond are examined in naming a mode's motion, so it may also stretch others.", "The lines are at their harmonic, transverse frequencies. Stability away from Γ wasn't calculated. Intensities are areas, averaged over directions and for a mole of the formula as it's written. A relative one has the largest as 100, and is null where symmetry forbids the line. Brackets give the direction of the field that is absorbed. Only the main shares of the kinetic energy are given.", "The values leave out spin–orbit coupling.", "The remaining notes are on the crystal's structure and ground state.", "The gap of a halide in r²SCAN+rVV10 is typically 25 to 35% too narrow, by our tests."], "structure": {"cell": {"a": 7.484, "c": 10.95}, "sites": [["Rb", "4d", 0, 0.5, 0.25], ["Te", "2a", 0, 0, 0], ["Br", "4e", 0, 0, 0.248], ["Br", "8h", 0.2205, 0.287, 0]], "relaxed_in": "r²SCAN+rVV10", "starting_structure": "a calculated one from the Materials Project"}, "values": {"infrared_active_lines": 7, "strongest_line_cm-1": 192, "its_intensity_km_per_mol": 616, "total_intensity_km_per_mol": 1051, "highest_polar_longitudinal_frequency_cm-1": 224, "lines": [{"frequency_cm-1": 23, "symmetry": "Eg", "relative_intensity": null, "raman_active": true, "kinetic_energy": "Br 99%", "motion": "turns TeBr₆ groups"}, {"frequency_cm-1": 31, "symmetry": "Ag", "relative_intensity": null, "raman_active": true, "kinetic_energy": "Br 100%", "motion": "turns TeBr₆ groups"}, {"frequency_cm-1": 50, "symmetry": "Eg", "relative_intensity": null, "raman_active": true, "kinetic_energy": "Rb 95%"}, {"frequency_cm-1": 53, "symmetry": "Eu (⊥ c)", "relative_intensity": 15, "raman_active": false, "kinetic_energy": "Rb 76%, Br 17%"}, {"frequency_cm-1": 55, "symmetry": "Bg", "relative_intensity": null, "raman_active": true, "kinetic_energy": "Rb 92%"}, {"frequency_cm-1": 61, "symmetry": "Au (∥ c)", "relative_intensity": 7, "raman_active": false, "kinetic_energy": "Rb 73%, Br 18%"}, {"frequency_cm-1": 63, "symmetry": "Eu (⊥ c)", "relative_intensity": 0, "raman_active": false, "kinetic_energy": "Br 100%", "motion": "bends TeBr₆ groups"}, {"frequency_cm-1": 66, "symmetry": "Bu", "relative_intensity": null, "raman_active": false, "kinetic_energy": "Br 100%", "motion": "bends TeBr₆ groups"}, {"frequency_cm-1": 89, "symmetry": "Eu (⊥ c)", "relative_intensity": 0, "raman_active": false, "kinetic_energy": "Br 85%", "motion": "bends TeBr₆ groups"}, {"frequency_cm-1": 91, "symmetry": "Eg", "relative_intensity": null, "raman_active": true, "kinetic_energy": "Br 96%", "motion": "bends TeBr₆ groups"}, {"frequency_cm-1": 91, "symmetry": "Au (∥ c)", "relative_intensity": 0, "raman_active": false, "kinetic_energy": "Br 84%", "motion": "bends TeBr₆ groups"}, {"frequency_cm-1": 92, "symmetry": "Bg", "relative_intensity": null, "raman_active": true, "kinetic_energy": "Br 92%", "motion": "bends TeBr₆ groups"}, {"frequency_cm-1": 151, "symmetry": "Ag", "relative_intensity": null, "raman_active": true, "kinetic_energy": "Br 100%", "motion": "stretches Te–Br antisymmetrically"}, {"frequency_cm-1": 152, "symmetry": "Bg", "relative_intensity": null, "raman_active": true, "kinetic_energy": "Br 100%", "motion": "stretches Te–Br antisymmetrically"}, {"frequency_cm-1": 179, "symmetry": "Ag", "relative_intensity": null, "raman_active": true, "kinetic_energy": "Br 100%", "motion": "stretches Te–Br symmetrically"}, {"frequency_cm-1": 192, "symmetry": "Eu (⊥ c)", "relative_intensity": 100, "raman_active": false, "kinetic_energy": "Te 64%, Br 36%", "motion": "stretches Te–Br antisymmetrically"}, {"frequency_cm-1": 192, "symmetry": "Au (∥ c)", "relative_intensity": 48, "raman_active": false, "kinetic_energy": "Te 64%, Br 36%", "motion": "stretches Te–Br antisymmetrically"}]}, "ground_state": {"method": "r²SCAN+rVV10", "program": "dft", "energy_above_hull_meV_per_atom": 0, "magnetic_order": "none"}, "notes_on_the_results": {"notes": ["The Born charges, as means over directions and each element's atoms, are 1.26 for Rb, 4.47 for Te and −1.17 for Br. A line's dipole needn't follow from the mean Born charges, since their principal values run from −2.48 to −0.50 for Br."]}, "run_times": {"this_property": ["r²SCAN+rVV10 finite-difference Γ-point phonons with their ground state (9 atoms, 4×4×4 k-mesh): 35 s on 16 vCPUs (AMD EPYC).", "r²SCAN DFPT permittivity and Born charges with their ground state (9 atoms, 4×4×4 k-mesh, further k-points of its own for the field's response): 14 s on 16 vCPUs (AMD EPYC).", "Together these used 13 vCPU-minutes."]}}